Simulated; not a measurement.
{"molecule": "4-NCC6H4NH2", "what": "The cross section and rate for the ionisation of 4-aminobenzonitrile by electrons, with its polarisability, in the gas", "formula": "C7H6N2", "smiles": "Nc1ccc(C#N)cc1", "about": "Each species is calculated as one molecule in vacuum, in its lowest form found. Molecules are chosen to fill series, and some have never been made.", "series": ["The ions of the anilines 4-XC6H4NH2, in the gas"], "method": {"structure": "The lowest form found of the neutral, a singlet, from starts that the learned potential OrbMol-v2 proposed. It was relaxed in ωB97X-D3(BJ), in PySCF.", "cross_section": "The binary-encounter-Bethe (BEB) model of Kim and Rudd (Phys. Rev. A 50, 3954), a formula with no fitted constant, on the binding and kinetic energies of Hartree–Fock orbitals from PySCF 2.15.1. Those are in def2-TZVP. The level with the largest share (98%) of the orbital that ωB97X-D3(BJ)'s ion lacks is moved to ωB97M-V's vertical ionisation energy, as is any that lies above that, and the others keep Hartree–Fock's energies, which are often too deep. The rates depend strongly on those levels, so they're rougher than the peak. It's the total over all the ions that a collision gives, but leaves out excitation followed by autoionisation. Orbitals of like energies are listed together.", "on_G₀W₀'s_levels": "The same sum, on ωB97X-D3(BJ)'s orbitals in that basis, with their binding energies from PySCF's G₀W₀ (density-fitted, by analytic continuation), and with no level moved. Each estimates a band of the photoelectron spectrum, without spin–orbit coupling, though beyond about 20 eV a real band often breaks up into satellites. Levels that DFT puts deeper than 40 eV only keep DFT's energies, and are marked so. A level's make-up is Löwdin's, in the free atoms' orbitals.", "dipole_and_polarisability": "ωB97M-V without its VV10 term, in PySCF, with all electrons in x2c-TZVPPall and diffuse functions. The polarisability is the electronic part alone, from the dipole in small static fields."}, "checks_against_measurements": ["On 13 measured peak cross sections of main-group molecules (etchants, CO2 and halides of Si, Ga, Ge and Sn), BEB on Hartree–Fock's levels is off by a mean of 1.54 Å² (20.6%), and it misses the limits that were set beforehand (20% in values, 50% in their differences, and 85% of those with the right sign). Its mean signed error is -9.8%, and its largest is 3.71 Å². Its differences between related molecules are 38% off, and 10 of the 11 that are clearly not zero have the right sign. On those 13, BEB on G₀W₀'s levels is off by 22.7%, and misses the limits too. On 7 more (alcohols, oxides of nitrogen and C2H2), which are too few to judge, the two are off by 12.5% and 20.6%, or 16.1% and 19.5% with a rough value for SiMe4.", "The rates, and the cross sections away from the peak, aren't checked.", "On 240 measured photoelectron bands up to 20 eV, of 50 small closed-shell molecules with no metal (matched in order), G₀W₀ is off by a mean of 0.24 eV (1.6%) and at most 1.0 eV, which passes the limit of 3% that was set beforehand. On 58 measured first bands of closed shells, many with heavy atoms, G₀W₀ is off by a mean of 0.15 eV (1.3%) and at most 0.5 eV, which passes the limit of 3% that was set beforehand. Radicals' aren't checked.", "On 16 measured polarisabilities (of hydrides, halides, three metallocenes and OsO4), ωB97M-V is off by a mean of 0.31 Å³ (3.6%), which passes the limit of 6% that was set beforehand, as do its trends. Its mean signed error is -2.2%, and its largest is 0.93 Å³. Its differences between related molecules are 11% off, and 23 of the 23 that are clearly not zero have the right sign."], "doubts": ["Some of these results are doubtful; see the notes after them."], "vertical_ionisation_energy_eV": {"ωB97M-V": 8.38, "PBE0-D3(BJ)": 8.28, "r²SCAN-D4": 8.19, "B2GP-PLYP-D3(BJ)": 8.49, "CCSD(T)": 8.48}, "Hartree–Fock_orbitals_[binding_eV,kinetic_eV,electrons]": [[8.6, 35.9, 2, "moved to the ionisation energy"], [10.0, 28.2, 2], [12.2, 36.5, 2], [12.5, 38.5, 2], [14.1, 35.6, 4], [14.7, 50.6, 2], [15.3, 30.9, 2], [15.8, 43.6, 2], [16.6, 32.5, 2], [17.1, 40.3, 2], [17.2, 35.0, 2], [19.5, 42.0, 2], [19.6, 36.5, 2], [20.5, 33.5, 2], [23.5, 37.6, 2], [23.6, 44.1, 2], [28.2, 43.7, 4], [31.5, 43.7, 2], [33.0, 58.4, 2], [34.1, 47.6, 2], [306.7, 435.9, 14], [423.8, 601.9, 4]], "BEB_cross_section_Å²": {"10 eV": 0.315, "12 eV": 0.98, "15 eV": 2.36, "20 eV": 5.49, "30 eV": 10.7, "50 eV": 15.4, "70 eV": 16.6, "100 eV": 16.4, "200 eV": 13.2, "500 eV": 7.88, "1000 eV": 4.81}, "its_peak": {"eV": 79, "Å²": 16.7}, "BEB_rate_coefficient_for_Maxwellian_electrons_m³_per_s": {"kT = 2 eV": {"value": 5.2e-16, "with_the_methods'_highest_and_lowest_ionisation_energies": [5e-16, 5.7e-16]}, "kT = 3 eV": {"value": 3.6e-15, "with_the_methods'_highest_and_lowest_ionisation_energies": [3.5e-15, 3.8e-15]}, "kT = 5 eV": {"value": 2.1e-14, "with_the_methods'_highest_and_lowest_ionisation_energies": [2.1e-14, 2.2e-14]}, "kT = 10 eV": {"value": 1.1e-13, "with_the_methods'_highest_and_lowest_ionisation_energies": [1.1e-13, 1.1e-13]}}, "on_G₀W₀'s_levels": {"G₀W₀_levels_[binding_eV,kinetic_eV,electrons,make-up]": [[8.5, 39.4, 2, "61% C 2p, 37% N 2p"], [9.8, 30.2, 2, "98% C 2p"], [11.4, 38.6, 2, "54% N 2p, 44% C 2p"], [12.0, 40.7, 2, "48% C 2p, 46% N 2p"], [12.7, 53.6, 2, "60% N 2p, 23% N 2s"], [13.0, 36.3, 4, "60% C 2p, 23% N 2p"], [14.0, 28.6, 2, "79% C 2p"], [14.0, 44.6, 2, "66% C 2p"], [15.1, 33.3, 2, "71% C 2p, 25% H 1s"], [15.5, 40.7, 2, "68% C 2p"], [15.6, 35.6, 2, "58% C 2p, 29% H 1s"], [17.6, 44.5, 2, "34% C 2p, 33% N 2p"], [18.0, 37.4, 2, "42% N 2p, 30% C 2p"], [18.4, 32.4, 2, "65% C 2p"], [20.6, 38.0, 2, "51% C 2p, 26% C 2s"], [20.8, 45.1, 2, "45% C 2p, 27% C 2s"], [24.1, 44.7, 4, "51% C 2s, 32% C 2p"], [26.7, 46.2, 2, "45% C 2s, 30% C 2p"], [27.9, 57.6, 2, "40% C 2s, 36% N 2s"], [29.2, 48.5, 2, "41% N 2s, 30% C 2s"], [280.5, 435.4, 14, "99% C 1s", "DFT's"], [392.4, 601.3, 4, "100% N 1s", "DFT's"]], "BEB_cross_section_Å²": {"10 eV": 0.285, "12 eV": 0.972, "15 eV": 2.79, "20 eV": 6.65, "30 eV": 12.6, "50 eV": 17.7, "70 eV": 18.9, "100 eV": 18.5, "200 eV": 14.8, "500 eV": 8.75, "1000 eV": 5.32}, "its_peak": {"eV": 76, "Å²": 18.9}, "BEB_rate_coefficient_for_Maxwellian_electrons_m³_per_s": {"kT = 2 eV": 5.6e-16, "kT = 3 eV": 4.1e-15, "kT = 5 eV": 2.5e-14, "kT = 10 eV": 1.3e-13}, "agreement": "Its first level, at 8.48 eV, is 1% above ωB97M-V's vertical ionisation energy. Its peak is 13% above that on Hartree–Fock's levels, and its rate at kT = 3 eV is 13% above theirs."}, "in_ωB97M-V": {"dipole_moment_D": 6.67, "mean_polarisability_Å³": 14.9}, "atoms_in_ωB97X-D3(BJ)_Å": "N 0.000 0.000 0.000; C 1.366 0.173 0.131; C 1.998 1.313 -0.400; C 3.374 1.465 -0.308; C 4.159 0.483 0.317; C 5.589 0.643 0.416; N 6.732 0.772 0.495; C 3.533 -0.656 0.847; C 2.156 -0.810 0.755; H -0.553 0.819 -0.192; H -0.442 -0.663 0.614; H 1.396 2.083 -0.892; H 3.855 2.354 -0.723; H 4.136 -1.425 1.336; H 1.679 -1.704 1.168", "notes_on_the_results": {"doubts": ["In the reference determinant of B2GP-PLYP-D3(BJ), 4-NCC6H4NH2⁺ at the neutral's structure is a mixture of spins (⟨S²⟩ is 0.91, against 0.75 for a pure doublet), which makes B2GP-PLYP-D3(BJ) less sure."]}, "run_times": ["ωB97X-D3(BJ) relaxations of a neutral species, with its vibrations, and its single points in four functionals and with spin–orbit coupling, and its ions at that structure, its Hartree–Fock orbitals and its dipole in small fields, in PySCF (15 atoms): 597 s on 8 vCPUs (AMD EPYC).", "ωB97X-D3(BJ) single points of a neutral and its cation, with the neutral's Hartree–Fock orbitals and G0W0 levels, in PySCF (15 atoms): 62 s on 8 vCPUs (Intel Xeon)."]}